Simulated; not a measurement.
{"formula": "Ra3MnTa2O9", "space_group": "P-3m1", "property": "magnetic ground state among collinear orders", "method": {"name": "r²SCAN+U (U = 1.7 eV on Mn)", "program": "dft", "known_error": "On oxides and halides with a U in our tests, it told rightly whether a magnet has a net moment or is an antiferromagnet in 158 of 184, missed measured ordered moments by 0.3 μB on average, and gave an order to 10 of 11 that really have none."}, "notes": ["The moments are spins alone, and a site's is that within a sphere whose radius is about 0.4 of its atom's shortest bond.", "The values with spin–orbit coupling rest on a further run, with no atom moved and the spins started along c. All the others leave it out.", "Nearly all the compounds of Ra from which the hull is built are copies of like elements' compounds, so a missing competing phase is likelier than usual.", "In our tests on oxides of divalent Mn or Ni, the gap in r²SCAN with a U was mostly too narrow, by up to 1.8 eV.", "The nearest spins form triangles, whose three spins can't all be opposed. So a non-collinear order, which this search leaves out, may be lower."], "caution": "Some of these results are doubtful; see the notes after them.", "structure": {"cell": {"a": 5.902, "c": 7.262}, "sites": [["Ra", "1a", 0, 0, 0], ["Ra", "2d", "1/3", "2/3", 0.337], ["Mn", "1b", 0, 0, 0.5], ["Ta", "2d", "1/3", "2/3", 0.828], ["O", "3e", 0.5, 0, 0], ["O", "6i", 0.1757, 0.8243, 0.6817]], "relaxed_in": "r²SCAN+U (U = 1.7 eV on Mn)", "starting_structure": "a guess, made by putting other elements into another crystal's structure, with its cell estimated from like compounds, by learned potentials and a fit to DFT's volumes"}, "values": {"magnetic_order": "antiferromagnetic", "kind_of_order_is_decided_in_this_method": true, "net_moment_μB_per_formula_unit": 0.0, "site_moments_μB": {"Mn": [4.3, -4.3]}, "with_spin_orbit": {"sizes_of_spin_moments_μB": {"Mn": 4.3}}, "without_it_on_the_same_k_points": {"sizes_of_spin_moments_μB": {"Mn": 4.3}}, "list_of_orders": [{"order": "the ground state's order (spins opposed in 2/3 of the Mn–Mn pairs at 5.90 Å and none at 7.26 Å)", "energy_meV_per_magnetic_atom": -2.3}, {"order": "spins opposed in 2/3 of the Mn–Mn pairs at 5.90 Å and all at 7.26 Å", "energy_meV_per_magnetic_atom": -2.3}, {"order": "spins opposed in none of the Mn–Mn pairs at 5.90 Å and all at 7.26 Å", "energy_meV_per_magnetic_atom": -0.4}, {"order": "parallel spins", "energy_meV_per_magnetic_atom": 0}]}, "ground_state": {"method": "r²SCAN+U", "program": "dft", "energy_above_hull_meV_per_atom": 0}, "notes_on_the_results": {"notes": ["By their coarse meshes of k-points, the list's energies can be several meV off.", "Spins are opposed in 2/3 of the Mn–Mn pairs at 5.90 Å and in none at 7.26 Å. The spins form alternating (100) layers, 5.1 Å apart.", "This is the lowest state found from four collinear starts. The list's distances and energies, per Mn, are from rougher runs with fewer k-points, on the structure relaxed from parallel spins. With the full k-points, and relaxed only where that promised a gain, this state lies 2.4 meV per Mn below parallel spins. Relaxing this order promised next to no gain, so its structure is the one to which the parallel start relaxed."]}}